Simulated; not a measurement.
{"formula": "CaS2O6", "space_group": "R3", "property": "refractive index and optical absorption", "method": {"name": "r²SCAN+rVV10 by independent particles, moved to HSE06's gap, without excitons, local fields, phonons or spin–orbit coupling", "program": "dft", "known_error": "In our tests on 54 crystals with direct gaps over 1.2 eV, it missed the refractive index measured below the gap by 3% on average, while Abbe numbers were about a quarter too high, and absorption near the edge was often only half the measured."}, "notes": ["Local fields would lower the index and the absorption most for light polarised perpendicular to its layers. In our tests on four layered semiconductors, that index less the one within the layers was 0.2 to 0.6 too high, so a large birefringence may be half the real one, and a small one many times too small or of the wrong sign.", "The onsets share the error of HSE06's gap. In our tests on 19 crystals other than halides to which it gave over 6 eV, HSE06 missed the measured gap, mostly an edge of absorption, by 0.65 eV on average, and was usually too narrow.", "Coordinates of k are in the reciprocal axes of the conventional cell.", "The remaining notes are on the crystal's structure and ground state.", "The gap in r²SCAN+rVV10 is typically 20 to 30% too narrow, by our tests."], "values": {"refractive_index_at_long_wavelengths": 1.57, "electronic_permittivity": 2.47, "refractive_index_at_589_nm": 1.59, "refractive_index_at_589_nm_by_polarisation": {"across c": 1.59, "along c": 1.57}, "birefringence_at_long_wavelengths": 0.025, "birefringence_at_589_nm": 0.022, "abbe_number": 58, "onset_of_direct_absorption_at_1_per_μm_eV": 7.44, "onset_above_band_gap_eV": 0.27, "onset_of_direct_absorption_at_10_per_μm_eV": 7.58, "direct_absorption_at_589_nm_per_μm": 0, "efficiency_of_an_ideal_solar_cell_0.5_μm_thick_by_direct_absorption_percent": 0.0}, "structure": {"cell": {"a": 5.571, "c": 16.644}, "sites": [["Ca", "3a", 0, 0, 0], ["S", "3a", 0, 0, 0.2693], ["S", "3a", 0, 0, 0.398], ["O", "9b", 0.1252, 0.3829, 0.0853], ["O", "9b", 0.1269, 0.7446, 0.9153]], "relaxed_in": "r²SCAN+rVV10", "starting_structure": "a calculated one from the Alexandria database"}, "ground_state": {"method": "r²SCAN+rVV10", "program": "dft", "energy_above_hull_meV_per_atom": 121, "magnetic_order": "none"}, "notes_on_the_results": {"notes": ["Every transition is moved up by 1.08 eV, which makes the least direct gap 7.44 eV, as in HSE06. The band gap in HSE06 is 7.17 eV, and without phonons nothing is absorbed between the two.", "The transition across r²SCAN+rVV10's least direct gap, at a point near k = (0, 0, 1.23), is allowed: its Kane energy 2|p|²/m is 2.87 eV, as a mean over polarisations (0.00 across c and 8.6 along c).", "Some polarisation reaches 1 per μm at 7.44 eV, and at 7.99 eV all of them do, a spread of 0.56 eV. By axis, it is first reached at 7.99 eV across c and 7.44 eV along c.", "Up to 14 eV, the mean ε₂, smoothed by 0.1 eV, has 6 peaks, of which the lowest in energy and the most prominent are 2.3 at 8.1 eV, 4.3 at 9.5 eV, 3.0 at 10.6 eV and 3.8 at 11.7 eV."]}, "run_times": {"this_property": ["HSE06 single point with band energies (9 atoms, 50 k-points, bands at 4 k-points): 13 s on 16 vCPUs (AMD EPYC).", "r²SCAN+rVV10 single point with independent-particle optics (9 atoms, 100 k-points, 68 bands, k·p interpolation between the k-points): 27 s on 4 vCPUs (AMD EPYC).", "r²SCAN+rVV10 single point with independent-particle optics (9 atoms, 100 k-points, 1 k-point for the optics, 26 empty bands): 23 s on 4 vCPUs (AMD EPYC).", "Together these used 6.8 vCPU-minutes."]}}